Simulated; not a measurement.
{"formula": "CdAlIO6", "space_group": "P-31c", "property": "Bader charges", "method": {"name": "r²SCAN, with Bader's analysis of the density", "program": "our DFT code", "known_error": "In our tests on over 100 crystals, our DFT code's and VASP's mean charges of an element differed by 0.01 e in the median, and by about 0.3 e at most, in perchlorates, where our DFT code's match a calculation with all the electrons."}, "notes": ["A Bader charge is not an oxidation state: in a salt it's usually smaller, and in an alloy it also counts how the atoms share the space.", "Our own script averages the atoms' charges, and gives any maximum of the density on a bond between two like atoms of a non-metal or metalloid to those atoms.", "The values leave out spin–orbit coupling.", "The remaining notes are on the crystal's structure and ground state.", "The gap in r²SCAN is typically 20 to 30% too narrow, by our tests."], "structure": {"cell": {"a": 5.004, "c": 9.73}, "sites": [["Cd", "2b", 0, 0, 0], ["Al", "2c", "1/3", "2/3", 0.25], ["I", "2d", "2/3", "1/3", 0.25], ["O", "12i", 0.0034, 0.3732, 0.643]], "relaxed_in": "r²SCAN", "starting_structure": "a calculated one from the Alexandria database"}, "values": {"mean_charges_e": {"Cd": 1.46, "Al": 2.59, "I": 3.66, "O": -1.29}, "mean_basin_volumes_Å3": {"Cd": 14.4, "Al": 3.2, "I": 8.4, "O": 13.3}}, "ground_state": {"method": "r²SCAN", "program": "our DFT code", "energy_above_hull_meV_per_atom": 0, "magnetic_order": "none"}, "run_times": {"this_property": ["Our DFT code, r²SCAN single point with Bader charges (18 atoms, 256 k-points): 38 s on 4 vCPUs (Intel Xeon)."]}}